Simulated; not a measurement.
{"formula": "NiSnTe", "space_group": "Pmn2_1", "property": "orbital make-up of the electronic states", "method": {"name": "r²SCAN, with Löwdin's projections of the states", "program": "our DFT code", "known_error": "In our tests on 61 crystals, our DFT code and VASP agreed within 0.05 eV on a centre and 1 point on a share nine times in ten, but another choice of orbitals often changes a share by 10 to 60% of itself, and typically moves a centre by 0.1 eV, or by 0.3 for an early metal's d and 0.7 for a metal's p."}, "notes": ["Our DFT code projects the states on free atoms' orbitals, made orthogonal by Löwdin's method, and our own script averages over energy, so counts and shares are approximate.", "A shell's centre is the mean energy of the middle 80% of its filled states, over all its element's atoms, and its marks are the means around their 10% and 90% points. Its count includes its share of the bonds, so a formally empty shell has one too.", "Energies are from the Fermi level, and states are counted down to −12 eV, or −17 for Sn 5s, Sn 5p, Te 5s and Te 5p. A shell may have gaps between its marks, so its centre is a mean and needn't be a level. Weight in a distant band can pull a mark far out, and the centre too.", "Densities of states are of both spins, and are converged to about 5%, except beside narrow peaks and in dips. Those at the Fermi level are averaged over about 0.1 eV, so beside a steep edge they take in its tail.", "The rest of the states lies in shells that aren't named, such as most elements' outer s, or in no orbital, as between the atoms. Most metals' empty p shells aren't projected on, so their neighbours' counts and shares take in part of that weight.", "These states are calculated without spin–orbit coupling, which would split Sn 5p and Te 5p."], "structure": {"cell": {"a": 3.848, "b": 6.331, "c": 5.32}, "sites": [["Ni", "2a", 0, 0.2426, 0], ["Sn", "2a", 0, 0.6034, 0.223], ["Te", "2a", 0, 0.8836, 0.7839]], "relaxed_in": "r²SCAN", "starting_structure": "a calculated one from the Alexandria database"}, "values": {"filled_shells": {"Ni 3d": {"electrons_per_atom": 8.9, "centre_eV": -2.32, "lower_mark_eV": -3.7, "upper_mark_eV": -1.4}, "Sn 5s": {"electrons_per_atom": 1.6, "centre_eV": -7.2, "lower_mark_eV": -9.4, "upper_mark_eV": -3.2}, "Sn 5p": {"electrons_per_atom": 2.5, "centre_eV": -3.24, "lower_mark_eV": null, "upper_mark_eV": -1.0}, "Te 5s": {"electrons_per_atom": 1.8, "centre_eV": -11.87, "lower_mark_eV": -13.1, "upper_mark_eV": -6.8}, "Te 5p": {"electrons_per_atom": 4.3, "centre_eV": -3.63, "lower_mark_eV": -6.5, "upper_mark_eV": -1.0}}, "states_at_the_fermi_level_per_eV_per_atom": 0.37, "mean_states_per_eV_per_atom_in_ranges_from_the_fermi_level": {"−1.5 to 0 eV": 0.53, "−0.3 to 0 eV": 0.31, "0 to 0.3 eV": 0.39, "0 to 1.5 eV": 0.41}, "shares_at_the_fermi_level_percent": {"Ni 3d": 39, "Te 5p": 31, "Sn 5p": 16, "Sn 5s": 8, "Te 5s": 3, "the rest": 4}, "states_at_the_fermi_level_per_eV_per_atom_of_its_element": {"Ni 3d": 0.44, "Sn 5s": 0.084, "Sn 5p": 0.18, "Te 5s": 0.031, "Te 5p": 0.34}}, "ground_state": {"method": "r²SCAN", "program": "our DFT code", "energy_above_hull_meV_per_atom": 19, "magnetic_order": "none"}, "notes_on_the_results": {"notes": ["Part of Sn 5p lies far down, among the s bands, which pull its lower mark down to −8.4 eV, so that isn't given as a value.", "Within 1.5 eV of the Fermi level the density of states, per eV and atom and averaged over about 0.1 eV, is highest (1.12) at the lower end of that range. Within 1.5 eV of the Fermi level it is lowest (0.27) at −0.45 eV.", "The remaining notes are on the crystal's structure and ground state.", "Another structure of this formula, one built by analogy in space group Pbca, lies 14 meV per atom below the crystal."]}, "run_times": {"this_property": ["Our DFT code, r²SCAN single point with density of states (6 atoms, 378 k-points, 2,431-point k-mesh for the density of states): 35 s on 16 vCPUs (AMD EPYC)."]}}